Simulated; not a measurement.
{"formula": "Ca3Si8P14", "space_group": "P2_1/c", "property": "point defect", "of": {"defect": "C on P's site", "site": ["P", "4e", 0.4244, 0.6795, 0.7165]}, "method": {"name": "HSE06 supercell at one k-point, with the atoms held where r²SCAN left them after a search in PBEsol, and corrected for its size", "program": "VASP 6.6.1, with our DFT code for the band gap and the permittivities, and pydefect 0.10.1 for the correction", "known_error": "Only two deep acceptors' levels were checked, which were 0.06 and 0.13 eV deeper than measured."}, "notes": ["Only the nearest neighbours are listed, so longer bonds may be left out.", "A shallow level's depth isn't the hybrid's own, since the model takes its mass and permittivity from the study in r²SCAN.", "The remaining notes are on the crystal's structure and ground state.", "The gap in r²SCAN is typically 20 to 30% too narrow, by our tests."], "caution": "Some of these results are doubtful; see the notes after them.", "structure": {"cell": {"a": 12.176, "b": 13.566, "c": 6.248, "beta": 90.85}, "sites": [["Ca", "2a", 0, 0, 0], ["Ca", "4e", 0.3322, 0.1542, 0.8254], ["Si", "4e", 0.0834, 0.1872, 0.4632], ["Si", "4e", 0.111, 0.6859, 0.0417], ["Si", "4e", 0.3476, 0.5467, 0.8833], ["Si", "4e", 0.3499, 0.6879, 0.3829], ["P", "4e", 0.141, 0.0537, 0.6422], ["P", "4e", 0.1458, 0.1786, 0.129], ["P", "4e", 0.1628, 0.5471, 0.8732], ["P", "4e", 0.167, 0.6736, 0.3871], ["P", "4e", 0.4088, 0.1031, 0.2876], ["P", "4e", 0.4174, 0.5535, 0.2241], ["P", "4e", 0.4244, 0.6795, 0.7165]], "relaxed_in": "r²SCAN", "starting_structure": "a calculated one from the Materials Project"}, "values": {"host_band_gap_eV": 1.53, "stable_charges": [0, -1], "transition_levels": [{"charges": "0/-1", "above_valence_band_eV": 0.04, "below_conduction_band_eV": 1.49, "kind": "shallow acceptor"}]}, "ground_state": {"method": "r²SCAN", "program": "our DFT code", "energy_above_hull_meV_per_atom": 0, "magnetic_order": "none"}, "notes_on_the_results": {"notes": ["Charges from +1 to −1 were calculated, in a supercell of 100 atoms whose images lie 12.5 Å apart. There, at one mean-value k-point, away from Γ, VASP relaxed ten defect structures with PBEsol, and then, with r²SCAN, the best at each charge that the defect held. A relaxation stops, often at its first step in the second functional, once it is predicted to gain under 4 meV more in the first or 8 meV in the second, and that gain is counted. One that runs out of steps may have up to 50 meV left. The size correction (after Kumagai and Oba) uses a static permittivity of 13.0 to 14.6 by axis. Of three sites it is on the one that is lowest at a charge of −1, by 0.43 and 1.55 eV in PBEsol. Its other charges were started only there, and on another site its levels may differ. Of the seven sites that P has, only three were calculated.", "VASP then ran HSE06 on two of the defect's structures and on the perfect cell, with the atoms held. Those are the states that were stable in r²SCAN or might become so, and the hybrid hasn't tested any other charge. The valence-band top is the perfect cell's highest level, moved by r²SCAN's step from its k-point to the true top, and the gap of 1.5 eV is HSE06's by our DFT code.", "As the Fermi level rises through the gap, the defect's charge goes from 0 to −1. (0/−1) is shallow: no deeper state of its hole was found, and a hydrogen-like model with a calculated band mass of 0.48 free-electron masses binds it by roughly 0.035 eV. No positive state was found to be stable in the gap.", "Counting from the valence-band top, the study from r²SCAN's energies, in the same gap, has (0/−1) shallow, about 0.035 eV from the valence-band top by a hydrogen-like model.", "At a charge of −1, it has 3 Si at 1.87 Å, where P had 3 Si at 2.27 Å, and lies 0.3 Å off the site.", "In HSE06 some of the charge is in a band at a charge of 0, so that state is left out.", "These further numbers aren't settled. A state at a charge of 0 isn't counted, since some of the charge is in a band. If it is counted, then by HSE06's own states, at 0 and −1, (0/−1) lies 0.06 eV inside the valence band. The energy of so spread a hole depends on the cell. At its one k-point, the perfect crystal's highest filled level lies 0.28 eV below the valence-band top, and the hole gains up to 0.06 eV by exchange with itself."]}, "run_times": {"this_property": ["Our DFT code, r²SCAN single point (50 atoms, 12 k-points): 9 s on 16 vCPUs (AMD EPYC).", "Our DFT code, HSE06 single point with band energies (50 atoms, 6 k-points, bands at 4 k-points): 3.7 min on 32 vCPUs (AMD EPYC).", "Our DFT code, r²SCAN single point with band energies (50 atoms, 45 k-points, bands at 4 k-points): 20 s on 16 vCPUs (AMD EPYC).", "Our DFT code, r²SCAN DFPT Γ-point phonons, permittivity and Born charges with their ground state (50 atoms, 20 k-points, further k-points of its own for the field's response): 7.1 min on 16 vCPUs (AMD EPYC).", "pydefect, finite-size charge corrections, 10 runs: 2 to 3 s each on 4 vCPUs, summing to 25 s.", "Its runs, timed or not, include those on the perfect crystal, and the semilocal search for the defect's structures."]}}